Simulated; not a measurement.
{"formula": "MgHf2Zr6", "space_group": "P-6m2", "property": "plasma frequency and Fermi velocity", "method": {"name": "r²SCAN", "program": "The DFT code and BoltzTraP2 26.3.1", "known_error": "In our tests on 28 metals, its plasma frequencies missed the measured ones by 13% in the median and were mostly too high, most of all in the magnets Fe and FeSn, at 1.7 and 2.6 times the measured."}, "notes": ["BoltzTraP2 interpolated the bands from 616 irreducible k-points. The sums over the Fermi surface are at 300 K, without spin–orbit coupling. The plasma frequency is Drude's, unscreened. All electrons are taken to have one mean free path λ, which isn't calculated. Correlations that make electrons heavier are left out."], "structure": {"cell": {"a": 3.206, "c": 23.583}, "sites": [["Mg", "1a", 0, 0, 0], ["Hf", "2h", "1/3", "2/3", 0.3328], ["Zr", "2g", 0, 0, 0.2221], ["Zr", "2g", 0, 0, 0.4371], ["Zr", "2h", "1/3", "2/3", 0.1146]], "relaxed_in": "r²SCAN", "starting_structure": "a calculated one from the Alexandria database"}, "values": {"plasma_frequency_eV": 3.21, "rms_fermi_velocity_1e5_m_per_s": 3.07, "resistivity_times_mean_free_path_1e-16_ohm_m2": 16.6, "lowest_plasma_frequency_eV": 1.78, "highest_plasma_frequency_eV": 3.73, "resistivity_times_mean_free_path_along_best_axis_1e-16_ohm_m2": 12.8, "resistivity_times_mean_free_path_along_worst_axis_1e-16_ohm_m2": 41.4}, "ground_state": {"method": "r²SCAN", "program": "dft", "energy_above_hull_meV_per_atom": 99, "magnetic_order": "none"}, "notes_on_the_results": {"notes": ["The plasma frequency is 3.73 eV in the ab plane and 1.78 along c, with a root mean square of 3.21. On their own k-mesh, these sums have 0.98 states per eV and atom at the Fermi level.", "The resistivity times λ is 12.8 × 10⁻¹⁶ Ω m² in the ab plane and 41.4 along c, with a harmonic mean of 16.6."]}, "run_times": {"this_property": ["r²SCAN single point with band energies, 2 runs (9 atoms, 288 k-points): 30 s (bands at 54 k-points) and 64 s (bands at 88 k-points) on 4 vCPUs (Intel Xeon).", "r²SCAN single point with band energies, 5 runs (9 atoms, 288 k-points): from 17 s (bands at 255 k-points) to 24 s (bands at 320 k-points) on 16 vCPUs, summing to 1.7 min.", "BoltzTraP2, band interpolation and Boltzmann transport, 4 runs (9 atoms, 13 bands): from 5 s (54 irreducible k-points) to 10 s (616 irreducible k-points) on 4 vCPUs (AMD EPYC), summing to 29 s.", "Together these used 35 vCPU-minutes."]}}